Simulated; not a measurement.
{"formula": "NiRh6Ir", "space_group": "P4/mmm", "property": "altermagnetism and spin splitting", "method": {"name": "r²SCAN", "program": "dft", "known_error": "Its classing of a given order agreed with a second analysis for all 137 antiferromagnets in our tests, so it is as sure as the calculated order and structure."}, "notes": ["The values leave out spin–orbit coupling.", "The remaining notes are on the crystal's structure and ground state.", "r²SCAN can give a metal moments that are too large, or that the real one lacks, and can choose the wrong order."], "structure": {"cell": {"a": 3.783, "c": 7.529}, "sites": [["Ni", "1a", 0, 0, 0], ["Rh", "1c", 0.5, 0.5, 0], ["Rh", "1d", 0.5, 0.5, 0.5], ["Rh", "4i", 0, 0.5, 0.2476], ["Ir", "1b", 0, 0, 0.5]], "relaxed_in": "r²SCAN", "starting_structure": "a calculated one from the Alexandria database"}, "values": {"is_altermagnet": false, "largest_spin_moment_within_a_sphere_μB": 0.9}, "ground_state": {"method": "r²SCAN", "program": "dft", "energy_above_hull_meV_per_atom": 19, "magnetic_order": "antiferromagnetic"}, "notes_on_the_results": {"notes": ["In the calculated order, spins are parallel out to 5.35 Å, and opposed in all of the Ni–Ni pairs at 7.53 Å and in none at 7.57 Å. The real crystal's pattern can be another.", "It isn't an altermagnet, since a translation takes one spin's atoms to the other's, which makes the two spins' bands the same at every k-point. None of the orders that were searched is one."]}}